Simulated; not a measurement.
{"formula": "C8H6N2O3S", "space_group": "P2_12_12_1", "property": "Bader charges", "method": {"name": "r²SCAN+rVV10, with Bader's analysis of the density", "program": "our DFT code", "known_error": "In our tests on over 100 crystals, our DFT code's and VASP's mean charges of an element differed by 0.01 e in the median, and by about 0.3 e at most, in perchlorates, where our DFT code's match a calculation with all the electrons."}, "notes": ["Sites are numbered by element in the order of the structure's list, and are given only where an element's atoms differ by 0.05 e or more.", "A Bader charge is not an oxidation state: in a salt it's usually smaller, and in an alloy it also counts how the atoms share the space.", "Our own script averages the atoms' charges, and gives any maximum of the density on a bond between two like atoms of a non-metal or metalloid to those atoms.", "The remaining notes are on the crystal's structure and ground state.", "In a crystal of molecules, the gap in r²SCAN+rVV10 was typically 35 to 45% narrower than by G₀W₀ in our tests."], "structure": {"cell": {"a": 5.232, "b": 10.622, "c": 14.768}, "sites": [["C", "4a", 0.0528, 0.1515, 0.0461], ["C", "4a", 0.0917, 0.1009, 0.9603], ["C", "4a", 0.0665, 0.5056, 0.571], ["C", "4a", 0.0801, 0.6772, 0.8066], ["C", "4a", 0.1426, 0.6067, 0.3986], ["C", "4a", 0.1922, 0.3496, 0.2561], ["C", "4a", 0.1991, 0.4895, 0.9285], ["C", "4a", 0.2385, 0.5379, 0.0155], ["H", "4a", 0.0681, 0.2167, 0.7369], ["H", "4a", 0.0429, 0.4662, 0.6383], ["H", "4a", 0.1193, 0.7418, 0.8623], ["H", "4a", 0.1725, 0.6453, 0.3315], ["H", "4a", 0.1752, 0.2262, 0.0712], ["H", "4a", 0.2441, 0.1344, 0.917], ["O", "4a", 0.0503, 0.935, 0.72], ["O", "4a", 0.0945, 0.6682, 0.1296], ["O", "4a", 0.0932, 0.1771, 0.5008], ["N", "4a", -0.0112, 0.8745, 0.2849], ["N", "4a", 0.0705, 0.6344, 0.0511], ["S", "4a", 0.0641, 0.0304, 0.6466]], "relaxed_in": "r²SCAN+rVV10", "starting_structure": "a measured one from the Crystallography Open Database"}, "values": {"mean_charges_e": {"C": 0.12, "H": 0.13, "O": -0.77, "N": -0.47, "S": 1.45}, "charges_of_unlike_sites_e": {"C1": -0.03, "C2": -0.03, "C3": 0.01, "C4": -0.03, "C5": 0.0, "C6": 0.98, "C7": -0.17, "C8": 0.26, "H1": 0.16, "H2": 0.17, "H3": 0.16, "H4": 0.13, "H5": 0.08, "H6": 0.11, "O1": -1.33, "O2": -0.47, "O3": -0.52, "N1": -1.29, "N2": 0.36}, "mean_basin_volumes_Å3": {"C": 10.2, "H": 5.5, "O": 16.2, "N": 13.9, "S": 14.2}}, "ground_state": {"method": "r²SCAN+rVV10", "program": "our DFT code", "energy_above_hull_meV_per_atom": 471, "magnetic_order": "none"}, "notes_on_the_results": {"notes": ["The remaining notes are on the crystal's structure and ground state.", "Its volume ends 7% smaller than in the measured structure from which it began. The calculation leaves out thermal and zero-point expansion."]}, "run_times": {"this_property": ["Our DFT code, r²SCAN+rVV10 single point with Bader charges (80 atoms, 48 k-points): 1.8 min on 16 vCPUs (Intel Xeon)."]}}